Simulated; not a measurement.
{"formula": "Nb2NiPd", "space_group": "P4/mmm", "property": "orbital make-up of the electronic states", "method": {"name": "r²SCAN, with Löwdin's projections of the states", "program": "our DFT code", "known_error": "In our tests on 61 crystals, our DFT code and VASP agreed within 0.05 eV on a centre and 1 point on a share nine times in ten, but another choice of orbitals often changes a share by 10 to 60% of itself, and typically moves a centre by 0.1 eV, or by 0.3 for an early metal's d and 0.7 for a metal's p."}, "notes": ["Our DFT code projects the states on free atoms' orbitals, made orthogonal by Löwdin's method, and our own script averages over energy, so counts and shares are approximate.", "A shell's centre is the mean energy of the middle 80% of its filled states, over all its element's atoms, and its marks are the means around their 10% and 90% points. Its count includes its share of the bonds, so a formally empty shell has one too.", "Energies are from the Fermi level, and states are counted down to −12 eV, or −17 for Nb 4d. A shell may have gaps between its marks, so its centre is a mean and needn't be a level. Weight in a distant band can pull a mark far out, and the centre too.", "Densities of states are of both spins, and are converged to about 5%, except beside narrow peaks and in dips. Those at the Fermi level are averaged over about 0.1 eV, so beside a steep edge they take in its tail.", "The rest of the states lies in shells that aren't named, such as most elements' outer s, or in no orbital, as between the atoms. Most metals' empty p shells aren't projected on, so their neighbours' counts and shares take in part of that weight."], "structure": {"cell": {"a": 2.769, "c": 7.861}, "sites": [["Nb", "2g", 0, 0, 0.2341], ["Ni", "1c", 0.5, 0.5, 0], ["Pd", "1d", 0.5, 0.5, 0.5]], "relaxed_in": "r²SCAN", "starting_structure": "a calculated one from the Alexandria database"}, "values": {"filled_shells": {"Nb 4d": {"electrons_per_atom": 4.3, "centre_eV": -2.33, "lower_mark_eV": -4.8, "upper_mark_eV": -0.4}, "Ni 3d": {"electrons_per_atom": 8.8, "centre_eV": -2.26, "lower_mark_eV": -3.5, "upper_mark_eV": -0.9}, "Pd 4d": {"electrons_per_atom": 9.2, "centre_eV": -3.6, "lower_mark_eV": -5.0, "upper_mark_eV": -1.7}}, "states_at_the_fermi_level_per_eV_per_atom": 0.91, "mean_states_per_eV_per_atom_in_ranges_from_the_fermi_level": {"−1.5 to 0 eV": 1.06, "−0.3 to 0 eV": 0.99, "0 to 0.3 eV": 0.74, "0 to 1.5 eV": 0.75}, "shares_at_the_fermi_level_percent": {"Nb 4d": 61, "Ni 3d": 21, "Pd 4d": 8, "the rest": 10}, "states_at_the_fermi_level_per_eV_per_atom_of_its_element": {"Nb 4d": 1.11, "Ni 3d": 0.76, "Pd 4d": 0.28}}, "ground_state": {"method": "r²SCAN", "program": "our DFT code", "energy_above_hull_meV_per_atom": 62, "magnetic_order": "none"}, "notes_on_the_results": {"notes": ["Within 1.5 eV of the Fermi level the density of states, per eV and atom and averaged over about 0.1 eV, is highest (1.32) at the lower end of that range. Within 1.5 eV of the Fermi level it is lowest (0.58) at +0.40 eV."]}, "run_times": {"this_property": ["Our DFT code, r²SCAN single point with density of states (4 atoms, 845 k-points, 5,184-point k-mesh for the density of states): 22 s on 4 vCPUs (AMD EPYC)."]}}